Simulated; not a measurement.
{"formula": "KNaAgSb", "space_group": "P2_1/m", "property": "relaxed structure and formation energy", "method": {"name": "r²SCAN+rVV10", "program": "dft"}, "notes": ["A learned potential took the relaxation's first steps, and DFT finished it. No distortion of lower symmetry was looked for, except any that an order of spins or orbitals brings, so the crystal may be unstable against one.", "The values with spin–orbit coupling rest on a further run, with no atom moved. All the others leave it out.", "The hull is built from a list of measured and predicted phases of these elements, in the same method. Most of those were relaxed by a learned potential and then loosely by DFT, which in a few left the potential's cell as it was.", "In our tests the cohesive energies of 22 transition metals missed by 0.4 eV per atom on average, and a compound carries its elements' errors in proportion.", "The formation energy is relative to bcc K, bcc Na, fcc Ag and rhombohedral Sb.", "Our list of phases has no other structure of this formula, so none was compared.", "Without spin–orbit coupling, a narrow gap in r²SCAN+rVV10 of a compound of Sb, Te, Hg or Tl can be too wide as well as too narrow."], "values": {"formation_energy_eV_per_atom": -0.447, "energy_above_hull_meV_per_atom": 5, "cohesive_energy_eV_per_atom": 2.45, "band_gap_eV": 1.12, "gap_is_direct": false, "least_direct_gap_eV": 1.44, "density_g_per_cm3": 4.12, "volume_Å3_per_atom": 29.42, "magnetic_order": "none", "formation_energy_with_spin_orbit_eV_per_atom": -0.447, "band_gap_with_spin_orbit_eV": 1.04, "least_direct_gap_with_spin_orbit_eV": 1.33, "dimensions_of_bonding": 3, "is_polar": false, "nearest_neighbours_Å": {"Ag–Sb": 2.7, "Na–Sb": 3.2, "K–Ag": 3.45}, "neighbours": {"K": "4 Ag (2 at 3.45 and 2 at 3.61 Å), 4 Na (1 at 3.48, 2 at 3.77 and 1 at 3.90 Å), 4 Sb (1 at 3.56, 2 at 3.64 and 1 at 3.71 Å) and 2 K at 3.81 Å", "Na": "4 Sb (1 at 3.20, 2 at 3.31 and 1 at 3.34 Å), 4 K (1 at 3.48, 2 at 3.77 and 1 at 3.90 Å), 2 Na at 3.66 Å and 2 Ag at 3.71 Å", "Ag": "2 Sb at 2.70 Å, 2 Ag at 2.92 Å, 4 K (2 at 3.45 and 2 at 3.61 Å) and 2 Na at 3.71 Å", "Sb": "2 Ag at 2.70 Å (66° apart), 4 Na (1 at 3.20, 2 at 3.31 and 1 at 3.34 Å) and 4 K (1 at 3.56, 2 at 3.64 and 1 at 3.71 Å)"}, "lowest_mixture_of_other_formulas": [{"formula": "K3Ag3Sb2", "space_group": "R-3m", "share_of_atoms": 0.667, "formation_energy_eV_per_atom": -0.398, "structure_is_by_analogy": true}, {"formula": "Na3Sb", "space_group": "P6_3/mmc", "share_of_atoms": 0.333, "formation_energy_eV_per_atom": -0.56, "structure_is_from": "the Materials Project"}], "energy_above_that_mixture_meV_per_atom": 5}, "structure": {"cell": {"a": 5.949, "b": 5.846, "c": 6.93, "beta": 102.46}, "sites": [["K", "2e", 0.4386, 0.25, 0.82], ["Na", "2e", 0.814, 0.25, 0.4987], ["Ag", "2a", 0, 0, 0], ["Sb", "2e", 0.2503, 0.25, 0.2969]], "relaxed_in": "r²SCAN+rVV10", "before_relaxation": {"source": "a calculated one from the Open Quantum Materials Database", "space_group": "P2_1/m", "cell": {"a": 6.105, "b": 5.948, "c": 6.87, "beta": 102.44}, "sites": [["K", "2e", 0.4438, 0.25, 0.8205], ["Na", "2e", 0.8225, 0.25, 0.4986], ["Ag", "2a", 0, 0, 0], ["Sb", "2e", 0.2547, 0.25, 0.2953]]}}, "notes_on_the_results": {"notes": ["No moments survive from a start with parallel spins.", "The band gap is indirect, from the zone-boundary point k = (0, 0, 0.5) to Γ. The least direct gap lies at a point near k = (0.04, 0, 0.12). Here k is in the reciprocal axes of the conventional cell."], "on_the_method": {"known_error": "On compounds with a large volume per atom in our tests, it missed measured formation enthalpies by 0.06 eV per atom and volumes by 1.7% on average. Its competing phases and elements may have used any of our builds. Put on one zero, their energies agreed within 0.13 meV per atom in nine of ten, but about one magnetic run in fifty ended in another state."}}, "run_times": {"relaxation_and_ground_state": ["The learned potential PET-MAD, first guess at the structure, which DFT may not use (8 atoms): 13 s on 4 vCPUs (AMD EPYC).", "r²SCAN+rVV10 single point, 3 runs (8 atoms): from 5 s (24 k-points) to 15 s (160 k-points) on 4 vCPUs (AMD EPYC), summing to 28 s.", "r²SCAN+rVV10 relaxation (8 atoms, 40 k-points, 5 steps): 10 s on 4 vCPUs (AMD EPYC).", "r²SCAN+rVV10 single point with band energies (8 atoms, 40 k-points, bands at 102 k-points): 6 s on 16 vCPUs (AMD EPYC).", "r²SCAN+rVV10 single point with band energies, 4 runs (8 atoms, 40 k-points): from 6 s (bands at 10 k-points) to 11 s (bands at 53 k-points) on 4 vCPUs (AMD EPYC), summing to 34 s.", "r²SCAN+rVV10+SOC single point with band energies (8 atoms, 24 k-points, bands at 15 k-points): 5 s on 16 vCPUs (AMD EPYC).", "Together these used 8.6 vCPU-minutes."]}}